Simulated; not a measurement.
{"material": "amorphous SiO₂/largely crystalline HfO₂ with an oxide layer of 50% Ce and 50% Gd, at 10.9×10¹⁴ cations/cm²", "family": "thinner and thicker dipole layers between amorphous silica and largely crystalline hafnia", "design": {"dopant": "Ce", "codopant": "Gd", "share": 50, "cations": 12}, "added_cations_1e14_per_cm2": {"Ce": 5.44, "Gd": 5.44}, "method": "Learned potentials made this structure. NEP89 quenched the two films, and PET-MAD relaxed them, and then, with every mass set to 25 u, melted the middle of the stack at 5000 K, held it at 3200 K for 4.5 ps, cooled it to 1400 K in 9 ps and then to 100 K, and relaxed it. r²SCAN in VASP at 420 eV (PAW, Γ point, dipole correction) then relaxed it for up to 12 steps, towards 0.12 eV/Å. Atoms tagged 0 stayed where the potentials put them, and those tagged 2 moved as one body. A threshold shift is the vacuum step of a blank, which is the same stack with a layer of HfO₂, less this stack's. The learned potential is poor for open 4f shells, so it melted Y in place of Gd, and only the DFT relaxation tells the two apart. There Gd is trivalent, with its 4f electrons held in the core, so their levels are left out of the gap. Our DFT code has no PAW file of Eu, Gd or Yb with 4f in the core, so VASP calculated these cells. The undoped ones are our DFT code's. The blank's layer has as many cations as this one. What HSE06 adds to the blank is taken from a blank with eight. No cell was tested for whether bonds still join the silica to the hafnia.", "check_against_measurements": "At this dose the method failed its check. With La, Al and Y, mean shifts from the blank were 0.37 V off, where predicting no shift gives 0.29, though the three came out in the measured order. From the stack with no layer, which wasn't the check's zero, they were 0.20 V off. The measured values were interpolated or scaled from other doses, and the other elements and quantities are unchecked at this one. No measured shift was compared for Ce. Measured with Gd alone, in other stacks: about −0.35 V from a cap of unknown dose, though +0.11 V without the gate's silicon overlayer (Caraveo-Frescas et al., Applied Physics Letters, 2012).", "limits": "There is no silicon channel, gate metal or fixed charge, and the layer was put at the interface by hand. The potentials have no explicit long-range electrostatics. PET-MAD's energies favour large dipoles more than r²SCAN's do, so it probably exaggerates differences between layers. The slab's free faces can set its gap. The melt's height is fixed by an assumed volume for each oxide, which the added thickness mostly repeats.", "note": "This is one small glass. Its step scatters from glass to glass by 0.6 to 1.2 V, depending on the layer, so only the mean of many is a prediction. A state's shares are of its weight inside VASP's PAW spheres, and another division would give other shares.", "zero_of_the_shifts": "The blank only adds HfO₂ to HfO₂, which should shift nothing, yet its vacuum step lies 0.41 ± 0.05 V from that of the stack with no layer, for an unknown cause. So the zero of these shifts is unsure by about that much, and those from the blank were mostly more negative than the measured ones.", "threshold_shift_of_all_cells_V": {"mean": -0.702, "standard_error": 0.07, "cells": 125, "mean_from_the_stack_with_no_layer": -0.285}, "r2SCAN": {"vacuum_step_hafnia_less_silica_eV": -0.778, "slab_gap_eV": 0.885, "highest_filled_state_shares": {"O": 0.94, "Si": 0.0, "Hf": 0.05, "Ce": 0.01, "Gd": 0.0}, "lowest_empty_state_shares": {"O": 0.01, "Si": 0.0, "Hf": 0.0, "Ce": 0.99, "Gd": 0.0}, "threshold_shift_V": -0.747, "largest_force_left_eV_per_angstrom": 0.122, "dopants": {"Ce": {"effective_coordination_number": 4.84, "oxygen_bond_angstrom": 2.233, "share_of_its_oxygens_on_Si": 0.28, "share_of_its_oxygens_on_Hf": 0.69}, "Gd": {"effective_coordination_number": 6.02, "oxygen_bond_angstrom": 2.314, "share_of_its_oxygens_on_Si": 0.53, "share_of_its_oxygens_on_Hf": 0.47}}, "Si_O_Si_bridges": 38, "oxygens_on_one_Si": 20, "O_O_bonds": 0}, "structure_from_the_learned_potentials": {"cell_angstrom": [10.5, 10.5, 31.0], "elements": "O O Si Si O O O O O Si O O O Si Si Si O O Si O Si O O Si O Si O Si O O O O O O O Si Si O Si O Si Si Si O O O Si Si O Si O O O O Si O O Si O O O O O O Si O O O O O Si O Hf O O O O Hf Hf Hf O O O O O Hf O Hf O Hf O O O O Hf Hf O O Hf O O O Hf Hf Hf O O O O Hf O O Hf O O Hf Hf O O O O O O O O Hf O Hf O O O O Hf O O O Hf Hf O Hf O O Hf O Ce O O O O Gd Ce Ce O O O O O Gd Ce Gd O O O O O O Ce O Ce Gd O Gd O O O Gd O", "tags": "010111000101001111101011001110110110000000100001010000011011101101010011221212221111212121112222121211121222112221121122122111121112122122211212111111111111111111111111111111111", "positions_angstrom": [[4.548, 9.423, 6.432], [9.92, 3.537, 9.456], [1.286, 8.733, 9.042], [0.591, 2.486, 9.936], [3.072, 0.69, 15.024], [1.683, 3.878, 14.53], [8.358, 1.677, 8.603], [8.595, 7.397, 7.896], [8.01, 4.345, 7.708], [4.609, 5.603, 10.236], [7.079, 8.586, 5.943], [0.144, 1.567, 11.159], [4.397, 6.359, 8.82], [4.321, 5.8, 7.323], [7.504, 6.258, 11.366], [10.389, 1.66, 17.939], [0.855, 9.904, 13.101], [8.295, 3.025, 13.985], [8.385, 4.629, 13.599], [0.946, 1.65, 8.585], [9.344, 7.553, 9.355], [2.76, 8.645, 8.354], [4.028, 1.665, 11.115], [3.271, 9.883, 15.941], [8.089, 6.135, 5.717], [7.242, 4.876, 6.363], [5.193, 10.144, 12.201], [3.574, 2.745, 9.932], [7.767, 4.855, 12.146], [6.336, 0.711, 5.461], [9.083, 8.93, 10.143], [4.591, 3.993, 10.037], [6.229, 2.314, 7.5], [6.039, 6.111, 10.714], [2.053, 3.181, 10.268], [0.662, 1.818, 6.974], [0.393, 9.435, 6.367], [3.767, 2.085, 8.435], [6.037, 2.273, 5.903], [2.039, 2.406, 6.398], [8.977, 3.139, 8.172], [6.831, 1.205, 8.501], [3.225, 6.639, 12.751], [0.237, 0.528, 6.068], [6.647, 10.227, 7.88], [4.456, 2.57, 5.762], [3.451, 2.866, 7.017], [5.541, 1.034, 11.467], [1.895, 8.942, 5.925], [0.88, 5.228, 14.309], [9.952, 2.892, 6.889], [6.951, 3.549, 5.391], [3.434, 4.455, 7.299], [9.718, 8.455, 5.774], [8.378, 7.651, 6.309], [6.731, 8.536, 19.91], [1.796, 6.273, 13.416], [3.227, 8.516, 6.78], [6.279, 1.112, 10.026], [9.935, 5.09, 13.592], [9.092, 1.395, 16.963], [3.613, 6.975, 6.453], [1.561, 5.489, 19.977], [6.833, 1.383, 15.27], [6.135, 9.835, 6.382], [8.676, 6.382, 10.275], [0.512, 7.299, 9.218], [4.371, 6.385, 13.879], [0.296, 9.447, 7.98], [5.799, 5.492, 6.757], [7.444, 1.627, 13.764], [1.438, 9.537, 10.447], [1.497, 0.159, 24.079], [5.332, 8.914, 23.6], [6.269, 0.023, 21.912], [0.128, 0.163, 25.552], [1.316, 7.201, 21.932], [9.334, 1.909, 25.18], [1.496, 7.16, 24.078], [9.334, 8.908, 25.182], [9.359, 9.052, 19.491], [5.426, 0.927, 19.541], [1.929, 9.008, 16.207], [3.994, 7.097, 21.799], [5.377, 7.162, 25.558], [8.451, 7.056, 19.503], [8.188, 0.159, 25.608], [5.348, 5.531, 21.401], [2.608, 1.909, 23.796], [0.136, 5.33, 21.43], [6.524, 3.823, 21.977], [4.894, 6.396, 16.949], [0.129, 7.162, 25.553], [8.188, 3.66, 25.606], [4.081, 8.908, 25.183], [6.745, 7.16, 24.084], [7.376, 7.493, 12.416], [0.081, 5.415, 23.595], [0.646, 8.756, 17.87], [7.856, 1.91, 23.796], [7.375, 7.249, 17.721], [7.418, 1.949, 20.709], [8.14, 10.239, 15.929], [1.496, 3.66, 24.079], [5.366, 8.685, 21.514], [8.188, 7.159, 25.609], [5.377, 0.161, 25.557], [7.857, 5.41, 23.795], [3.531, 2.15, 18.231], [5.448, 2.019, 21.396], [7.859, 8.909, 23.796], [5.377, 3.661, 25.558], [4.08, 5.409, 25.184], [6.79, 3.063, 18.348], [9.231, 3.676, 21.678], [4.081, 1.908, 25.185], [5.408, 1.422, 17.608], [6.546, 7.133, 22.023], [0.082, 8.914, 23.596], [5.33, 5.414, 23.601], [1.207, 3.532, 21.933], [0.128, 3.661, 25.551], [2.936, 3.66, 25.606], [1.386, 8.893, 19.904], [1.178, 0.272, 21.835], [10.374, 1.958, 21.563], [6.913, 5.551, 19.973], [6.746, 0.158, 24.085], [3.611, 1.197, 21.356], [4.302, 8.714, 15.395], [9.396, 7.163, 21.313], [2.936, 0.159, 25.607], [2.63, 7.22, 20.218], [0.081, 1.914, 23.594], [2.61, 8.91, 23.792], [9.191, 0.132, 21.566], [9.333, 5.409, 25.181], [6.745, 3.66, 24.084], [5.33, 1.915, 23.6], [7.904, 3.813, 20.133], [4.048, 10.265, 17.365], [2.935, 7.159, 25.606], [10.468, 8.985, 21.406], [2.609, 5.41, 23.794], [4.534, 4.5, 18.29], [10.002, 7.066, 18.084], [4.615, 3.763, 20.444], [5.05, 3.104, 16.442], [4.036, 8.96, 19.948], [8.794, 6.836, 16.101], [2.938, 0.448, 19.667], [5.465, 8.127, 17.958], [9.05, 4.783, 16.987], [9.628, 9.048, 16.42], [8.402, 0.329, 13.6], [3.456, 5.925, 11.322], [0.856, 0.348, 18.132], [7.592, 3.488, 16.312], [2.558, 10.239, 12.273], [2.66, 2.732, 16.066], [7.592, 5.346, 14.803], [7.204, 8.579, 15.175], [9.853, 2.048, 19.469], [6.846, 10.302, 17.505], [3.373, 8.244, 12.539], [0.674, 6.097, 15.696], [5.75, 8.245, 13.63], [4.449, 6.305, 19.54], [7.783, 0.074, 19.871], [9.727, 10.222, 11.69], [2.754, 4.758, 17.093], [2.944, 6.8, 15.978], [9.451, 5.128, 19.674], [0.792, 2.855, 17.346], [2.216, 7.343, 18.071], [0.578, 5.083, 17.918], [6.434, 1.901, 12.524]]}, "structure_after_r2SCAN": {"cell_angstrom": [10.5, 10.5, 31.0], "elements": "O O Si Si O O O O O Si O O O Si Si Si O O Si O Si O O Si O Si O Si O O O O O O O Si Si O Si O Si Si Si O O O Si Si O Si O O O O Si O O Si O O O O O O Si O O O O O Si O Hf O O O O Hf Hf Hf O O O O O Hf O Hf O Hf O O O O Hf Hf O O Hf O O O Hf Hf Hf O O O O Hf O O Hf O O Hf Hf O O O O O O O O Hf O Hf O O O O Hf O O O Hf Hf O Hf O O Hf O Ce O O O O Gd Ce Ce O O O O O Gd Ce Gd O O O O O O Ce O Ce Gd O Gd O O O Gd O", "tags": "010111000101001111101011001110110110000000100001010000011011101101010011221212221111212121112222121211121222112221121122122111121112122122211212111111111111111111111111111111111", "positions_angstrom": [[4.548, 9.423, 6.432], [9.928, 3.543, 9.45], [1.286, 8.733, 9.042], [0.619, 2.516, 9.925], [3.119, 0.687, 14.674], [1.878, 3.958, 14.211], [8.358, 1.677, 8.603], [8.595, 7.397, 7.896], [8.01, 4.345, 7.708], [4.634, 5.579, 10.207], [7.079, 8.586, 5.943], [0.209, 1.604, 11.169], [4.397, 6.359, 8.82], [4.321, 5.8, 7.323], [7.543, 6.186, 11.306], [10.552, 1.681, 17.677], [0.93, 9.867, 13.084], [8.456, 2.922, 13.79], [8.499, 4.529, 13.408], [0.946, 1.65, 8.585], [9.348, 7.524, 9.337], [2.76, 8.645, 8.354], [4.028, 1.681, 11.105], [3.363, 9.926, 15.656], [8.089, 6.135, 5.717], [7.242, 4.876, 6.363], [5.235, 10.142, 12.132], [3.594, 2.767, 9.918], [7.78, 4.733, 11.997], [6.336, 0.711, 5.461], [9.042, 8.89, 10.118], [4.674, 3.969, 10.006], [6.229, 2.314, 7.5], [6.011, 6.164, 10.776], [2.08, 3.23, 10.226], [0.662, 1.818, 6.974], [0.393, 9.435, 6.367], [3.767, 2.085, 8.435], [6.037, 2.273, 5.903], [2.039, 2.406, 6.398], [8.977, 3.139, 8.172], [6.831, 1.205, 8.501], [3.245, 6.674, 12.559], [0.237, 0.528, 6.068], [6.647, 10.227, 7.88], [4.456, 2.57, 5.762], [3.451, 2.866, 7.017], [5.54, 1.051, 11.432], [1.895, 8.942, 5.925], [0.967, 5.251, 14.071], [9.952, 2.892, 6.889], [6.951, 3.549, 5.391], [3.434, 4.455, 7.299], [9.718, 8.455, 5.774], [8.378, 7.651, 6.309], [6.91, 8.579, 19.665], [1.807, 6.422, 13.252], [3.227, 8.516, 6.78], [6.271, 1.126, 10.008], [10.036, 5.034, 13.34], [9.223, 1.394, 16.738], [3.613, 6.975, 6.453], [1.772, 5.52, 19.762], [6.904, 1.359, 15.156], [6.135, 9.835, 6.382], [8.682, 6.308, 10.192], [0.512, 7.299, 9.218], [4.415, 6.402, 13.662], [0.296, 9.447, 7.98], [5.799, 5.492, 6.757], [7.495, 1.596, 13.65], [1.407, 9.554, 10.442], [1.722, 0.2, 23.79], [5.557, 8.954, 23.311], [6.507, 0.054, 21.633], [0.354, 0.204, 25.263], [1.527, 7.262, 21.658], [9.559, 1.949, 24.89], [1.722, 7.2, 23.789], [9.559, 8.948, 24.893], [9.554, 9.079, 19.24], [5.615, 0.948, 19.302], [2.048, 9.047, 15.997], [4.196, 7.139, 21.524], [5.602, 7.203, 25.269], [8.626, 7.077, 19.298], [8.414, 0.199, 25.319], [5.547, 5.569, 21.142], [2.834, 1.95, 23.506], [0.342, 5.358, 21.19], [6.735, 3.868, 21.694], [5.045, 6.533, 16.674], [0.355, 7.203, 25.264], [8.414, 3.7, 25.317], [4.306, 8.948, 24.894], [6.971, 7.2, 23.795], [7.553, 7.384, 12.407], [0.307, 5.456, 23.306], [0.768, 8.772, 17.662], [8.082, 1.95, 23.507], [7.536, 7.277, 17.533], [7.642, 1.994, 20.464], [8.254, 10.212, 15.728], [1.722, 3.7, 23.79], [5.555, 8.735, 21.255], [8.413, 7.199, 25.32], [5.602, 0.202, 25.268], [8.083, 5.451, 23.506], [3.692, 2.157, 18.022], [5.674, 2.052, 21.136], [8.085, 8.949, 23.507], [5.603, 3.702, 25.269], [4.306, 5.449, 24.895], [6.918, 3.091, 18.164], [9.431, 3.706, 21.428], [4.307, 1.949, 24.896], [5.536, 1.435, 17.394], [6.737, 7.179, 21.738], [0.308, 8.954, 23.307], [5.556, 5.455, 23.312], [1.402, 3.567, 21.65], [0.354, 3.701, 25.262], [3.162, 3.701, 25.317], [1.582, 8.931, 19.641], [1.413, 0.332, 21.493], [10.535, 2.01, 21.31], [7.1, 5.584, 19.718], [6.971, 0.199, 23.796], [3.89, 1.118, 21.188], [4.343, 8.786, 14.992], [9.604, 7.23, 21.07], [3.162, 0.2, 25.318], [2.816, 7.251, 19.966], [0.307, 1.955, 23.304], [2.835, 8.95, 23.503], [9.426, 0.179, 21.302], [9.558, 5.45, 24.892], [6.97, 3.7, 23.795], [5.556, 1.955, 23.311], [8.101, 3.858, 19.885], [4.216, 10.323, 17.01], [3.161, 7.2, 25.316], [10.67, 9.022, 21.145], [2.834, 5.45, 23.505], [4.746, 4.539, 18.046], [10.148, 7.093, 17.862], [4.813, 3.785, 20.197], [5.189, 3.122, 16.236], [4.219, 9.002, 19.674], [8.924, 6.82, 15.883], [3.059, 0.48, 19.512], [5.66, 8.205, 17.745], [9.157, 4.81, 16.912], [9.749, 9.065, 16.205], [8.408, 0.262, 13.481], [3.4, 5.83, 11.207], [0.999, 0.365, 17.891], [7.804, 3.434, 16.164], [2.632, 10.237, 12.27], [2.832, 2.788, 15.785], [7.745, 5.234, 14.641], [7.238, 8.584, 15.041], [10.043, 2.126, 19.198], [6.995, 10.305, 17.32], [3.474, 8.244, 12.245], [0.731, 6.05, 15.489], [5.836, 8.201, 13.449], [4.635, 6.337, 19.278], [7.977, 0.112, 19.616], [9.812, 10.193, 11.615], [2.946, 4.786, 16.844], [3.037, 6.818, 15.733], [9.64, 5.191, 19.488], [0.936, 2.859, 17.018], [2.316, 7.333, 17.833], [0.761, 5.1, 17.726], [6.425, 1.922, 12.483]]}, "run_times": ["melt and quench of 2 cells with the learned potential PET-MAD, 64 runs (177 atoms): 2,506 to 5,642 s each on 4 vCPUs (AMD EPYC, Intel Xeon).", "r²SCAN relaxation in VASP, 128 runs (177 atoms): 2,319 to 20,330 s each on 16 vCPUs (AMD EPYC, Intel Xeon).", "HSE06 single point in VASP, 4 runs (177 atoms): 1,984 to 5,320 s each on 16 vCPUs (AMD EPYC)."]}